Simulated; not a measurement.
{"formula": "Mg3Pd4Al7", "space_group": "C2/m", "property": "plasma frequency and Fermi velocity", "method": {"name": "r²SCAN", "program": "The DFT code and BoltzTraP2 26.3.1", "known_error": "In our tests on 28 metals, its plasma frequencies missed the measured ones by 13% in the median and were mostly too high, most of all in the magnets Fe and FeSn, at 1.7 and 2.6 times the measured."}, "notes": ["BoltzTraP2 interpolated the bands from 5201 irreducible k-points. The sums over the Fermi surface are at 300 K, without spin–orbit coupling. The plasma frequency is Drude's, unscreened. All electrons are taken to have one mean free path λ, which isn't calculated. Correlations that make electrons heavier are left out."], "values": {"plasma_frequency_eV": 4.85, "rms_fermi_velocity_1e5_m_per_s": 6.86, "resistivity_times_mean_free_path_1e-16_ohm_m2": 15.9, "lowest_plasma_frequency_eV": 3.8, "highest_plasma_frequency_eV": 6.03, "resistivity_times_mean_free_path_along_best_axis_1e-16_ohm_m2": 11.0, "resistivity_times_mean_free_path_along_worst_axis_1e-16_ohm_m2": 22.6}, "structure": {"cell": {"a": 14.317, "b": 4.134, "c": 9.225, "beta": 119.53}, "sites": [["Mg", "2a", 0, 0, 0], ["Mg", "4i", 0.3172, 0, 0.3153], ["Pd", "4i", 0.114, 0, 0.8153], ["Pd", "4i", 0.3194, 0, 0.7177], ["Al", "2c", 0, 0, 0.5], ["Al", "4i", 0.1573, 0, 0.4155], ["Al", "4i", 0.318, 0, 0.9877], ["Al", "4i", 0.4918, 0, 0.7142]], "relaxed_in": "r²SCAN", "starting_structure": "a calculated one from the Alexandria database"}, "ground_state": {"method": "r²SCAN", "program": "dft", "energy_above_hull_meV_per_atom": 91, "magnetic_order": "none"}, "notes_on_the_results": {"notes": ["The plasma frequency is 6.03 eV along b, 4.44 at 17° from [101] and 3.80 at 11° from [10−1], with a root mean square of 4.85. On their own k-mesh, these sums have 0.32 states per eV and atom at the Fermi level.", "The resistivity times λ is 11.0 × 10⁻¹⁶ Ω m² along b, 18.7 at 11° from the normal to the bc plane and 22.6 at 11° from c, with a harmonic mean of 15.9."]}, "run_times": {"this_property": ["r²SCAN single point with band energies, 14 runs (14 atoms, 200 k-points): from 13 s (bands at 320 k-points) to 44 s (bands at 954 k-points) on 16 vCPUs, summing to 5.5 min.", "BoltzTraP2, band interpolation and Boltzmann transport, 4 runs (14 atoms): from 5 s (8 bands, 104 irreducible k-points) to 21 s (9 bands, 1,909 irreducible k-points) on 4 vCPUs (AMD EPYC), summing to 43 s.", "BoltzTraP2, band interpolation and Boltzmann transport (14 atoms, 9 bands, 5,201 irreducible k-points): 72 s on 32 vCPUs (AMD EPYC).", "Together these used 2.2 vCPU-hours."]}}